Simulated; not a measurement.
{"formula": "Rb3Na2ReO6", "space_group": "C2/m", "property": "refractive index and optical absorption", "method": {"name": "r²SCAN by independent particles, moved to HSE06's gap, without excitons, local fields, phonons or spin–orbit coupling", "program": "dft", "known_error": "In our tests on 54 crystals with direct gaps over 1.2 eV, it missed the refractive index measured below the gap by 3% on average, while Abbe numbers were about a quarter too high, and absorption near the edge was often only half the measured."}, "notes": ["If p, d or f levels of Re form a band edge, spin–orbit coupling mixes them, which can brighten a weak or forbidden transition, though not one that parity forbids, and can shrink the spread between polarisations.", "The onsets share the error of HSE06's gap. In our tests on 25 oxides of early transition metals to which it gave 2 to 4 eV, HSE06 missed the measured gap, mostly an edge of absorption, by 0.4 eV on average, and was usually too wide.", "The remaining notes are on the crystal's structure and ground state.", "The gap in r²SCAN is typically 20 to 30% too narrow, by our tests."], "caution": "Some of these results are doubtful; see the notes after them.", "structure": {"cell": {"a": 6.511, "b": 11.657, "c": 5.763, "beta": 104.86}, "sites": [["Rb", "2a", 0, 0, 0], ["Rb", "4h", 0, 0.174, 0.5], ["Na", "4g", 0, 0.3804, 0], ["Re", "2d", 0, 0.5, 0.5], ["O", "4i", 0.3086, 0, 0.7002], ["O", "8j", 0.1616, 0.3851, 0.6973]], "relaxed_in": "r²SCAN", "starting_structure": "a calculated one from the Open Quantum Materials Database"}, "values": {"refractive_index_at_long_wavelengths": 1.88, "electronic_permittivity": 3.55, "refractive_index_at_589_nm": 1.96, "refractive_index_at_589_nm_by_polarisation": {"at 32° from a": 1.94, "along b": 1.97, "at 47° from c": 1.97}, "birefringence_at_long_wavelengths": 0.031, "birefringence_at_589_nm": 0.035, "abbe_number": 15, "onset_of_direct_absorption_at_1_per_μm_eV": 3.9, "onset_above_band_gap_eV": 0.27, "onset_of_direct_absorption_at_10_per_μm_eV": 4.32, "direct_absorption_at_589_nm_per_μm": 0, "efficiency_of_an_ideal_solar_cell_0.5_μm_thick_by_direct_absorption_percent": 0.1}, "ground_state": {"method": "r²SCAN", "program": "dft", "energy_above_hull_meV_per_atom": 37, "magnetic_order": "none"}, "notes_on_the_results": {"notes": ["Every transition is moved up by 0.99 eV, which makes the least direct gap 3.77 eV, as in HSE06. The band gap in HSE06 is 3.64 eV, and without phonons nothing is absorbed between the two.", "The transition across r²SCAN's least direct gap, at Γ, is forbidden or nearly so: its Kane energy 2|p|²/m is under 0.01 eV. The first transition at that point whose mean Kane energy is 1 eV or more lies 0.82 eV higher.", "Some polarisation reaches 1 per μm at 3.85 eV, and at 4.14 eV all of them do, a spread of 0.29 eV. The first polarisation lies at 10° from a and the last nearly perpendicular to the ab plane, 84° apart.", "Up to 11 eV, the mean ε₂, smoothed by 0.1 eV, has peaks of 9.4 at 4.7 eV and 3.2 at 6.2 eV.", "Spin–orbit coupling, which is left out, narrows the least direct gap by 0.07 eV, and may move the onsets by as much."]}, "run_times": {"this_property": ["HSE06 single point with band energies (12 atoms, 45 k-points, bands at 7 k-points): 19 s on 16 vCPUs (Intel Xeon).", "r²SCAN single point with independent-particle optics (12 atoms, 80 k-points, 96 bands, k·p interpolation between the k-points): 60 s on 4 vCPUs (Intel Xeon).", "r²SCAN single point with independent-particle optics (12 atoms, 80 k-points, 1 k-point for the optics, 27 empty bands): 27 s on 4 vCPUs (Intel Xeon).", "Together these used 11 vCPU-minutes."]}}